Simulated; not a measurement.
{"formula": "DyAl3Cl12", "space_group": "P3_112", "property": "point defect", "of": {"defect": "interstitial H"}, "method": {"name": "DD-RSH-CAM supercell at one k-point, with the atoms held where r²SCAN+rVV10 left them after a search in PBEsol, and corrected for its size", "program": "VASP 6.6.1, with our DFT code for the band gap and the permittivities, and pydefect 0.10.1 for the correction", "known_error": "Hydrogen's levels were 0.13 eV from measured ones on average in eight semiconductors, though in wide gaps it came out deep where a shallow state is also seen."}, "notes": ["Only its likeliest places were calculated, so a lower one may have been missed. Only the nearest neighbours are listed, so longer bonds may be left out.", "The remaining notes are on the crystal's structure and ground state.", "Dy is calculated as trivalent, with its 4f electrons held in the core, so their moment and levels are left out. Its PAW file is pslibrary's, regenerated with an added f projector that was set by agreement with VASP.", "The gap in r²SCAN+rVV10 is usually too narrow, but the 4f levels that are left out, above all Pr's and Tb's, can really lie inside a wide gap, and make the real one narrower still."], "values": {"host_band_gap_eV": 8.2, "stable_charges": [1, -1], "transition_levels": [{"charges": "+1/-1", "above_valence_band_eV": 4.43, "below_conduction_band_eV": 3.77}]}, "structure": {"cell": {"a": 10.331, "c": 15.305}, "sites": [["Dy", "3a", 0.1689, 0.8311, "1/3"], ["Al", "3b", 0.9286, 0.0714, "5/6"], ["Al", "6c", 0.0305, 0.4434, 0.2653], ["Cl", "6c", 0.0092, 0.1754, 0.5147], ["Cl", "6c", 0.0208, 0.4775, 0.6087], ["Cl", "6c", 0.1589, 0.3401, 0.2846], ["Cl", "6c", 0.1616, 0.5028, 0.8041], ["Cl", "6c", 0.2796, 0.1297, 0.3849], ["Cl", "6c", 0.5007, 0.1808, 0.8753]], "relaxed_in": "r²SCAN+rVV10", "starting_structure": "a measured one from the Crystallography Open Database"}, "ground_state": {"method": "r²SCAN+rVV10", "program": "our DFT code", "energy_above_hull_meV_per_atom": 39, "magnetic_order_without_4f_moments": "none"}, "notes_on_the_results": {"notes": ["Charges from +1 to −1 were calculated, in a supercell of 48 atoms whose images lie 10.3 Å apart. There, at one mean-value k-point, away from Γ, VASP relaxed eleven defect structures with PBEsol, and then, with r²SCAN+rVV10, the best at each charge that the defect held. A relaxation stops, often at its first step in the second functional, once it is predicted to gain under 4 meV more in the first or 8 meV in the second, and that gain is counted. One that runs out of steps may have up to 50 meV left. The size correction (after Kumagai and Oba) uses a static permittivity taken as 3.9. In our DFT code's perturbation theory with r²SCAN a polar vibration is too near zero in frequency to fix the permittivity, and that vibration is taken as real and very soft.", "VASP then ran DD-RSH-CAM on three of the defect's structures and on the perfect cell, with the atoms held. Those are the states that were stable in r²SCAN or might become so, and the hybrid hasn't tested any other charge. The valence-band top is the perfect cell's highest level, moved by r²SCAN's step from its k-point to the true top, and the gap of 8.2 eV is DD-RSH-CAM's by our DFT code. The 4f electrons of Dy are held in the core, so any band edge, level or trapping that they would bring is left out. DD-RSH-CAM's share of exact exchange falls from 100% at short range to 40% at long range, which is the inverse of the crystal's electronic permittivity, and is half way between at 0.4 Å.", "As the Fermi level rises through the gap, the defect's charge goes from +1 to −1. (+1/−1) lies 4.43 eV above the valence-band top and 3.77 eV below the conduction-band bottom. It takes more than one electron at once (negative U), and there the charge 0 lies 1.06 eV higher.", "Counting from the valence-band top, the study from r²SCAN+rVV10's energies, in HSE06's gap of 5.7 eV, has (+1/−1) at 2.91 eV. That puts (+1/−1) 2.79 eV below HSE06's conduction-band bottom.", "At a charge of +1, it has 2 Cl at 1.54 to 1.59 Å, and 3 Cl atoms have moved 0.7 to 0.9 Å off their sites. At a charge of −1, it has 1 Al at 1.66 Å and 1 Dy at 2.12 Å, and 2 Cl atoms have moved 1.2 to 1.4 Å off their sites.", "The remaining notes are on the crystal's structure and ground state.", "Its volume ends 5% smaller than in the measured structure from which it began. The calculation leaves out thermal and zero-point expansion."]}, "run_times": {"this_property": ["Our DFT code, r²SCAN DFPT permittivity and Born charges with their ground state (48 atoms, 12 k-points): 9.8 min on 16 vCPUs (Intel Xeon).", "Our DFT code, RPA@r²SCAN dielectric matrix at one q-point with its ground state (48 atoms, 1 k-point, 5,902 empty bands, 100 eV screening cutoff): 14 min on 16 vCPUs (Intel Xeon).", "Our DFT code, DD-RSH-CAM single point (48 atoms, 3 k-points): 5.0 min on 32 vCPUs (Intel Xeon).", "Our DFT code, r²SCAN single point (48 atoms, 12 k-points): 48 s on 4 vCPUs (AMD EPYC).", "Our DFT code, r²SCAN single point (48 atoms, 48 k-points): 26 s on 16 vCPUs (AMD EPYC).", "Our DFT code, r²SCAN single point with band energies, 3 runs (48 atoms): from 18 s (12 k-points, bands at 3 k-points) to 33 s (12 k-points, bands at 18 k-points) on 16 vCPUs (AMD EPYC), summing to 70 s.", "Our DFT code, HSE06 single point (48 atoms, 3 k-points): 2.0 min on 32 vCPUs (AMD EPYC).", "Our DFT code, r²SCAN DFPT Γ-point phonons, permittivity and Born charges with their ground state (48 atoms, 12 k-points): 90 min on 16 vCPUs (AMD EPYC).", "pydefect, finite-size charge corrections, 13 runs: 2 to 3 s each on 4 vCPUs (AMD EPYC), summing to 28 s.", "Its runs, timed or not, include those on the perfect crystal, and the semilocal search for the defect's structures."]}}